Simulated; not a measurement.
{"formula": "FePt3", "space_group": "Pm-3m", "property": "dilute substitutional solute", "of": {"solute": "Sn"}, "method": {"name": "r²SCAN supercell, relaxed in a fixed cell and corrected for its strain", "program": "dft", "known_error": "In pure non-magnetic metals, plain r²SCAN missed 22 measured heats of solution by 0.13 eV on average and up to 0.5, 32 changes of volume by 0.6 Å³ and up to 3.8, with transition metals' the worst, and 18 bindings with a vacancy by 0.07 eV and up to 0.2, and all three heats at saturation were 0.3 to 0.7 eV too high; no compound was checked; no magnet was checked in this functional."}, "notes": ["One atom of Sn took the place of one of Fe or Pt in an antiferromagnetic supercell of 64 atoms that repeats every 11.0 Å, and the atoms were relaxed in the fixed cell. Each of three unlike sites was calculated.", "The values leave out spin–orbit coupling.", "The remaining notes are on the crystal's structure and ground state.", "A non-collinear magnetic order, of which none was calculated, may be lower.", "r²SCAN can give a metal moments that are too large, or that the real one lacks, and can choose the wrong order."], "caution": "The crystal's structure or ground state is in some doubt; see the notes after the results.", "values": {"replaces": "Fe", "heat_of_solution_from_its_element_eV": -1.08, "chemical_potential_of_the_replaced_atom_for_that_heat_from_its_element_eV": -0.96, "heat_of_solution_at_saturation_eV": 0.26, "change_of_volume_Å3_per_solute_atom": 6.9}, "structure": {"cell": {"a": 3.884}, "sites": [["Fe", "1a", 0, 0, 0], ["Pt", "3c", 0, 0.5, 0.5]], "relaxed_in": "r²SCAN", "starting_structure": "a measured one from the Crystallography Open Database"}, "ground_state": {"method": "r²SCAN", "program": "dft", "energy_above_hull_meV_per_atom": 0, "magnetic_order": "antiferromagnetic"}, "notes_on_the_results": {"notes": ["Its heat of solution on Fe is −1.08 eV, counted from grey Sn (space group Fd-3m), so dissolving it gives off heat. That is for the growth of the host that favours the solute most, with a chemical potential, counted from the element at 0 K, of −0.96 eV for Fe, in equilibrium with solid FePt₅ from OQMD. The heat would be −0.65 eV on Pt and −0.53 eV on Pt, in the growth that favours each. So those differences needn't be site preferences. The Sn prefers the site of Fe to that of Pt by 0.61 eV where the host is grown poorest in Fe, and the site of Pt to that of Fe by 0.16 eV where it is poorest in Pt. At saturation the heat on Fe is 0.26 eV, with chemical potentials, counted from the elements at 0 K, of −1.33 eV for Sn and −0.96 eV for Fe, in equilibrium with solid Pt₃Sn from the Materials Project. The higher the heat at saturation, the less dissolves. r²SCAN puts grey tin about 0.1 eV too low beside the metal, which raises a heat that is counted from it.", "With the Sn on Fe, relaxing moves the nearest atoms: 12 Pt by 0.05 Å outwards. The Sn stays on the site, and as nearest neighbours has 12 Pt at 2.80 Å. By the cell's stress and the host's bulk modulus, each atom of Sn would swell the crystal by 6.9 Å³, or 47% of a mean atom's volume. For the fixed cell's strain, 0.03 eV has been taken off its energy there. The Sn itself has next to no moment. The cell has a net moment of 5.33 μB.", "On Pt the Sn would change the volume by +4.7 Å³, and has 8 Pt at 2.72 Å and 4 Fe at 2.88 Å. On Pt it would change the volume by +5.0 Å³, and has 8 Pt at 2.73 Å and 4 Fe at 2.88 Å.", "No site between the atoms was calculated. Each cell was relaxed again after the Sn had been pushed 0.3 Å off its place, so that no symmetry could hold it. That gained no more than 0.02 eV. A lower form may still have been missed. Zero-point motion and the entropy of vibrations are left out.", "The remaining notes are on the crystal's structure and ground state.", "Learned potentials relaxed some other structures of this formula and put them higher, and DFT didn't calculate them, so one may still be lower.", "In its magnetic order, a distortion strains the crystal by up to 0.8%, which is averaged out in the structure that is given."]}, "run_times": {"this_property": ["Choice of a supercell: 3 s on 16 vCPUs (AMD EPYC).", "r²SCAN single point (8 atoms, 1,152 k-points, spin-polarised): 12 s on 16 vCPUs (AMD EPYC).", "r²SCAN single point, 5 runs (spin-polarised): from 12 s (8 atoms, 1,152 k-points) to 5.2 min (64 atoms, 144 k-points) on 16 vCPUs (AMD EPYC), summing to 12 min.", "r²SCAN relaxation in a fixed cell, 9 runs (64 atoms, 16 k-points, spin-polarised): from 40 s (3 steps) to 2.7 min (5 steps) on 16 vCPUs, summing to 15 min.", "Together these used 7.2 vCPU-hours.", "Its runs, timed or not, include those on the perfect crystal, but not any shared ones behind its elements' energies and its competing phases."]}}